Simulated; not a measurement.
{"material": "amorphous Zr₃₆Hf₃₃Ta₃₁ oxide", "family": "amorphous high-κ oxides", "design": {"base": "Hf", "second": "Zr", "second_percent": 36, "third": "Ta", "third_percent": 31, "fourth": null, "fourth_percent": 0, "nitrogen": 0}, "nominal_atomic_percent": {"Hf": 10.46, "O": 68.3, "Ta": 9.83, "Zr": 11.41}, "method": "One cell of this glass, which learned potentials quenched from the melt and DFT then relaxed. One cell's values scatter about the glass's. Springs kept the hot anions from pairing. So fast a quench leaves more disorder than a real glass has, and the composition may really crystallise or unmix. VASP then calculated the cells in r²SCAN+rVV10 at one k-point, without spin. A cell counts as relaxed if no force is over 0.15 eV/Å. A learned potential proposes how the ions follow a strain or a field, and directions in which it slides are pinned. That can leave one cell's modulus a fifth too high. The moduli are Voigt's averages, an upper bound. Neighbours are counted within 1.32 times the cation's usual distance to its three nearest anions, and their means are over the cations. The mean bond length averages each kind of bond's median. The formation energy is from the elements' crystals and molecules, whose runs had their own cutoff and k-meshes, with no correction. The electrons' responses are plain r²SCAN's. The spectrum is of independent electrons on a finer mesh, with the empty bands raised by HSE06's shift. Tauc's line is fitted where α is 30,000 to 200,000 per cm, and no gap is given where it ends well below the cells' lowest transitions. The index is at 633 nm, from ε∞ in a finite field, with that spectrum's dispersion.", "check_against_measurements": {"summary": "Against measurements on dense films and bulk glasses of oxides and oxynitrides, this method's mean error, and its root-mean-square error in a change, were: density 1% low and 5% (45 cases); Young's modulus 18% low and 21% (29 cases); index 1% high and 3% (34 cases); dielectric constant κ 3% low and 37% (76 cases); Tauc gap 13% low and 23% (31 cases, and 1 with no value). Over amorphous materials of all sorts, they were 1% high and 2% for 50 bond lengths, and 1% high and 13% for 53 coordination numbers. No formation energy or thermal conductivity was compared.", "properties": {"density": {"bar": "met", "least_change_taken_as_resolved": "12%"}, "Young's modulus": {"bar": "missed, with an error in a change of 21% (23% among films), against a bar of 11% and 64% for predicting no change", "least_change_taken_as_resolved": "26%"}, "refractive index": {"bar": "missed, with an error in a change of 4.1% among films, against a bar of 3.5% and 19% for predicting no change", "least_change_taken_as_resolved": "7%"}, "dielectric constant κ": {"bar": "missed, with an error in a change of 37% (45% among films), against a bar of 15% and 90% for predicting no change", "least_change_taken_as_resolved": "57%"}, "Tauc gap": {"bar": "missed, with an error in a change of 23%, against a bar of 9% and 39% for predicting no change", "least_change_taken_as_resolved": "26%"}, "mean bond length": {"bar": "missed, with an error in a change of 2.7% among films, against a bar of 2% and 22% for predicting no change", "least_change_taken_as_resolved": "4%"}, "mean coordination number": {"bar": "missed, with an error in a change of 13% (15% among films), against a bar of 10% and 69% for predicting no change", "least_change_taken_as_resolved": "17%"}}}, "known_limit": "In the comparison with measurements, five of nine films with much La or Zr had a calculated κ of 1.6 to 1.8 times the measured one, though two of LaLuO₃ had a third too little. So a rise in κ that comes from adding either may not be real.", "atoms_in_the_cell": {"Hf": 11, "O": 69, "Ta": 10, "Zr": 11}, "density_g_per_cm3": 7.793, "youngs_modulus_gpa": 131.483, "mean_coordination": 6.344, "mean_bond_length_angstrom": 2.077, "formation_energy_ev_per_atom": -3.469, "static_dielectric_constant": 19.907, "refractive_index": 2.161, "tauc_gap_ev": 4.847, "bulk_modulus_gpa": 127.052, "shear_modulus_gpa": 49.522, "electronic_dielectric_constant": 4.506, "hse06_gap_between_levels_at_gamma_ev": 4.938, "failures": [], "structure_from_the_learned_potential": {"cubic_cell_side_angstrom": 10.864, "positions_angstrom": {"Hf": [[5.529, 9.022, 0.384], [7.641, 5.667, 4.492], [7.158, 1.509, 9.286], [4.321, 4.77, 2.362], [5.075, 10.203, 3.36], [6.323, 2.257, 1.658], [4.36, 6.682, 4.964], [8.989, 0.202, 6.312], [3.586, 9.789, 8.615], [9.824, 7.654, 5.93], [10.185, 6.3, 9.984]], "O": [[7.508, 1.082, 2.766], [2.774, 5.542, 5.643], [9.146, 4.783, 0.085], [10.564, 9.672, 6.462], [4.646, 8.734, 4.896], [5.517, 2.012, 10.592], [3.896, 10.29, 10.7], [2.092, 8.006, 8.715], [2.712, 4.092, 3.389], [3.537, 5.604, 0.603], [10.333, 9.603, 9.571], [10.454, 1.555, 6.716], [5.846, 2.376, 7.906], [1.32, 9.129, 1.048], [6.855, 10.025, 4.721], [7.757, 1.708, 5.649], [2.857, 10.049, 3.685], [6.14, 4.358, 1.244], [6.69, 9.511, 2.186], [9.362, 9.229, 1.917], [3.359, 6.695, 3.187], [7.919, 2.241, 0.189], [1.332, 5.641, 9.515], [8.954, 8.638, 4.28], [9.523, 0.446, 4.263], [4.509, 8.284, 9.572], [8.464, 6.263, 6.493], [4.825, 0.786, 1.802], [0.899, 7.374, 6.539], [3.437, 3.083, 1.188], [10.859, 2.604, 9.452], [4.173, 6.972, 7.162], [8.324, 0.212, 8.264], [10.108, 0.716, 0.505], [6.887, 10.114, 10.125], [0.634, 7.962, 3.547], [0.429, 3.462, 4.431], [10.02, 7.707, 8.215], [5.573, 5.533, 3.802], [2.325, 9.857, 6.913], [8.008, 6.495, 2.462], [9.797, 5.007, 8.404], [1.883, 1.062, 0.891], [2.657, 1.888, 6.813], [7.896, 3.77, 3.805], [9.363, 3.823, 6.196], [5.121, 9.933, 7.259], [1.629, 10.561, 9.197], [4.024, 0.943, 8.856], [10.321, 2.557, 2.35], [3.812, 4.75, 8.673], [1.27, 4.139, 7.196], [8.179, 9.113, 6.721], [2.825, 2.738, 9.659], [5.963, 7.04, 0.125], [8.385, 2.91, 8.385], [0.988, 3.923, 0.769], [4.309, 8.856, 1.972], [6.378, 7.091, 5.475], [8.481, 7.358, 10.297], [6.879, 5.257, 9.001], [4.336, 3.438, 6.101], [5.319, 3.01, 3.283], [10.613, 6.776, 1.105], [2.132, 1.658, 4.198], [6.766, 4.415, 6.086], [6.641, 7.883, 8.084], [4.787, 0.816, 4.909], [9.658, 6.276, 4.301]], "Ta": [[10.522, 3.187, 7.7], [4.003, 2.754, 7.952], [3.731, 1.318, 0.037], [0.696, 9.097, 8.013], [9.895, 7.491, 2.685], [7.988, 4.669, 7.543], [6.249, 8.845, 6.229], [8.281, 10.164, 3.18], [0.66, 10.531, 0.027], [2.444, 4.442, 10.538]], "Zr": [[2.211, 3.55, 5.363], [2.92, 0.277, 5.435], [9.883, 2.788, 0.368], [7.439, 5.793, 0.662], [5.274, 6.565, 8.888], [2.211, 6.19, 7.509], [9.445, 2.618, 4.363], [8.24, 8.973, 8.96], [6.023, 2.656, 5.121], [2.391, 8.421, 2.629], [1.552, 2.669, 2.492]]}}, "structure_relaxed_by_dft": {"cubic_cell_side_angstrom": 10.781, "positions_angstrom": {"Hf": [[5.468, 8.968, 0.393], [7.586, 5.617, 4.465], [7.08, 1.464, 9.24], [4.275, 4.793, 2.331], [5.131, 10.206, 3.321], [6.22, 2.258, 1.649], [4.35, 6.67, 4.921], [8.848, 0.138, 6.209], [3.544, 9.697, 8.548], [9.766, 7.565, 5.892], [10.143, 6.237, 9.892]], "O": [[7.143, 0.964, 2.89], [2.789, 5.52, 5.598], [9.09, 4.729, 0.084], [10.485, 9.6, 6.358], [4.643, 8.727, 4.866], [5.441, 2.05, 10.493], [3.81, 10.193, 10.62], [2.074, 7.964, 8.657], [2.645, 4.134, 3.332], [3.532, 5.634, 0.561], [10.214, 9.572, 9.472], [10.332, 1.535, 6.561], [5.838, 2.363, 7.834], [1.292, 9.072, 1.002], [6.901, 9.95, 4.775], [7.714, 1.706, 5.616], [2.827, 9.993, 3.637], [6.076, 4.34, 1.224], [6.68, 9.369, 2.149], [9.341, 9.087, 1.88], [3.353, 6.665, 3.153], [7.826, 2.195, 0.245], [1.339, 5.617, 9.414], [8.868, 8.515, 4.232], [9.445, 0.45, 4.133], [4.447, 8.205, 9.526], [8.4, 6.198, 6.493], [4.721, 0.787, 1.751], [0.919, 7.328, 6.47], [3.389, 3.112, 1.144], [0.006, 2.448, 9.372], [4.173, 6.982, 7.108], [8.231, 0.194, 8.156], [9.942, 0.673, 0.598], [6.815, 10.096, 10.059], [0.654, 7.898, 3.561], [0.434, 3.451, 4.406], [9.975, 7.636, 8.162], [5.553, 5.514, 3.757], [2.315, 9.772, 6.841], [7.997, 6.406, 2.446], [9.751, 4.93, 8.355], [1.824, 1.096, 0.862], [2.634, 1.867, 6.747], [7.774, 3.694, 3.792], [9.278, 3.802, 6.163], [5.087, 9.894, 7.234], [1.586, 10.518, 9.096], [4.0, 0.929, 8.781], [10.192, 2.581, 2.342], [3.804, 4.736, 8.605], [1.272, 4.099, 7.145], [8.157, 8.964, 6.704], [2.781, 2.722, 9.547], [5.933, 7.005, 0.138], [8.356, 2.857, 8.369], [0.948, 3.902, 0.719], [4.308, 8.813, 1.997], [6.358, 7.039, 5.432], [8.461, 7.318, 10.253], [6.848, 5.205, 9.009], [4.319, 3.422, 6.036], [5.186, 3.024, 3.234], [10.633, 6.649, 1.103], [2.166, 1.674, 4.129], [6.687, 4.393, 6.057], [6.59, 7.817, 8.066], [4.794, 0.824, 4.877], [9.62, 6.169, 4.304]], "Ta": [[10.45, 3.109, 7.642], [3.987, 2.732, 7.873], [3.667, 1.306, 0.012], [0.69, 9.061, 7.926], [9.866, 7.361, 2.658], [7.912, 4.604, 7.506], [6.204, 8.76, 6.237], [8.248, 10.025, 3.145], [0.603, 10.484, 0.026], [2.448, 4.416, 10.45]], "Zr": [[2.221, 3.547, 5.31], [2.92, 0.262, 5.363], [9.791, 2.761, 0.358], [7.392, 5.73, 0.635], [5.226, 6.495, 8.876], [2.207, 6.159, 7.454], [9.388, 2.6, 4.374], [8.198, 8.905, 8.913], [5.999, 2.635, 5.032], [2.376, 8.376, 2.575], [1.514, 2.69, 2.469]]}}, "run_times": ["melt and quench on the learned potential PET-MAD-S 1.6 (with VASP's single points, to correct its pressure), 6 runs (98 to 104 atoms): 5,391 to 12,077 s each on 4 vCPUs (AMD EPYC).", "r²SCAN+rVV10 relaxation in VASP, 6 runs (98 to 104 atoms): 454 to 2,474 s each on 16 vCPUs (AMD EPYC, Intel Xeon).", "r²SCAN response to a field in VASP, 4 runs (98 to 104 atoms): 1,795 to 2,354 s each on 16 vCPUs (AMD EPYC).", "r²SCAN+rVV10 force constants in VASP, 4 runs (98 to 104 atoms): 612 to 1,220 s each on 16 vCPUs (AMD EPYC).", "r²SCAN+rVV10 elastic constants in VASP, 6 runs (98 to 104 atoms): 1,059 to 1,861 s each on 16 vCPUs (AMD EPYC, Intel Xeon).", "HSE06 levels in VASP, 4 runs (98 to 104 atoms): 232 to 695 s each on 16 vCPUs (AMD EPYC).", "r²SCAN optical spectrum in VASP, 4 runs (98 to 104 atoms): 545 to 2,161 s each on 16 vCPUs (AMD EPYC, Intel Xeon)."]}